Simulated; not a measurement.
{"formula": "Y3ZrN4", "space_group": "Cmmm", "property": "surface energy and work function", "of": {"face": "(2 0 1)", "termination": "Y3ZrN4, with Y3ZrN4 at 2.40 Å beneath it as cut"}, "method": {"name": "r²SCAN on a slab", "program": "dft", "known_error": "In our r²SCAN tests, work functions were 0.2 eV too low on average and up to 0.7 (37 faces of 16 crystals), and five elements' mean surface energies within 21% of measurement; compounds' are untested."}, "notes": ["The surface stress is rough: in our test on one face of a metal, it went from 0.8 to 1.9 N/m with the mesh and the thickness.", "The cut breaks 19.5 Y–Y (3.39 to 3.40 Å), 13.0 Y–N (2.40 to 2.47 Å), 13.0 Y–Zr (3.39 to 3.40 Å), 4.3 Zr–N (2.34 Å) and 2.2 Zr–Zr (3.39 Å) bonds per nm², for the two new faces together.", "The slab is bare and stoichiometric. A learned potential (PET-OMat) chose its cut and starting positions, from which r²SCAN relaxed it. A reconstruction may have been missed, and no other thickness was tried."], "structure": {"cell": {"a": 6.807, "b": 9.591, "c": 3.39}, "sites": [["Y", "2a", 0, 0, 0], ["Y", "4f", 0.25, 0.25, 0.5], ["Zr", "2b", 0.5, 0, 0], ["N", "4h", 0.2637, 0, 0.5], ["N", "4i", 0, 0.2587, 0]], "relaxed_in": "r²SCAN", "starting_structure": "a calculated one from the Alexandria database", "slab": {"atoms": 40, "thickness_A": 12.0, "surface_cell": {"a": 6.79, "b": 6.79, "gamma": 89.9}}}, "values": {"surface_energy_J_per_m2": 1.21, "work_function_eV": 1.83, "tensile_surface_stress_averaged_over_directions_N_per_m": 2.5, "outer_atoms_move_out_from_slab_middle_A": {"N": {"least": -0.14, "greatest": -0.02}, "Y": -0.03, "Zr": -0.21}}, "ground_state": {"method": "r²SCAN", "program": "dft", "energy_above_hull_meV_per_atom": 6, "magnetic_order": "none"}, "run_times": {"this_property": ["The learned potential PET-OMat, first guess at the structure, which DFT may not use (8 atoms): 11 s on 4 vCPUs (AMD EPYC).", "The learned potential PET-OMat, screening and relaxations of candidate slabs, 3 runs (at most 112 atoms): from 35 s (1 face) to 81 s (13 faces) on 16 vCPUs, summing to 2.7 min.", "r²SCAN relaxation in a fixed cell, 2 runs (cell with vacuum, 6 steps): 42 s (24 atoms, 66 k-points) and 73 s (48 atoms, 42 k-points) on 16 vCPUs (AMD EPYC).", "r²SCAN single point, 3 runs: from 27 s (24 atoms, 128 k-points, cell with vacuum) to 81 s (48 atoms, 80 k-points, cell with vacuum) on 16 vCPUs (AMD EPYC), summing to 2.3 min.", "r²SCAN single point, 2 runs (8 atoms): 3 s (1,728 k-points) and 3 s (1,792 k-points) on one H100 GPU.", "r²SCAN single point (40 atoms, 64 k-points, cell with vacuum): 19 s on 16 vCPUs (AMD EPYC).", "r²SCAN relaxation in a fixed cell (40 atoms, 36 k-points, cell with vacuum, 6 steps): 21 s on 16 vCPUs (AMD EPYC).", "Together these used 2.0 vCPU-hours and 6 s of an H100.", "These runs were for 3 cuts of its faces together."]}}